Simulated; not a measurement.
{"formula": "Ca2PdGe", "space_group": "Amm2", "property": "relaxed structure and formation energy", "method": {"name": "r²SCAN", "program": "dft", "known_error": "On alloys and other crystals with few anions or none in our tests, it missed measured formation enthalpies by 0.05 eV per atom and volumes by 1.5% on average. Its competing phases and elements may have used any of our builds. Put on one zero, their energies agreed within 0.13 meV per atom in nine of ten, but about one magnetic run in fifty ended in another state."}, "notes": ["A learned potential took the relaxation's first steps, and DFT finished it. No distortion of lower symmetry was looked for, except any that an order of spins or orbitals brings, so the crystal may be unstable against one.", "The hull is built from a list of measured and predicted phases of these elements, in the same method. Most of those were relaxed by a learned potential and then loosely by DFT, which in a few left the potential's cell as it was.", "In our tests the cohesive energies of 22 transition metals missed by 0.4 eV per atom on average, and a compound carries its elements' errors in proportion.", "The states at the Fermi level are averaged over about 0.1 eV.", "A label such as Ca1 counts that element's sites, in the structure's order.", "The formation energy is relative to fcc Ca, fcc Pd (ferromagnetic in r²SCAN, unlike the real metal; the moments lower that metal by about 10 meV per Pd atom) and diamond Ge.", "Our list of phases has no other structure of this formula, so none was compared."], "structure": {"cell": {"a": 4.481, "b": 4.489, "c": 10}, "sites": [["Ca", "2a", 0, 0, 0], ["Ca", "2b", 0.5, 0, 0.2882], ["Pd", "2a", 0, 0, 0.6982], ["Ge", "2b", 0.5, 0, 0.5923]], "relaxed_in": "r²SCAN", "before_relaxation": {"source": "a guess, made by putting other elements into a known structure and scaling its cell", "space_group": "Amm2", "cell": {"a": 4.327, "b": 4.587, "c": 10.309}, "sites": [["Ca", "2a", 0, 0, 0], ["Ca", "2b", 0.5, 0, 0.2872], ["Pd", "2a", 0, 0, 0.6971], ["Ge", "2b", 0.5, 0, 0.5928]]}}, "values": {"formation_energy_eV_per_atom": -0.705, "energy_above_hull_meV_per_atom": 79, "cohesive_energy_eV_per_atom": 3.74, "band_gap_eV": 0.0, "states_at_fermi_level_per_eV_per_atom": 0.57, "unenhanced_sommerfeld_coefficient_mJ_per_K2_per_mol_of_atoms": 1.34, "density_g_per_cm3": 4.28, "volume_Å3_per_atom": 25.14, "magnetic_order": "none", "dimensions_of_bonding": 3, "is_polar": true, "nearest_neighbours_Å": {"Pd–Ge": 2.48, "Ca–Ge": 2.98, "Ca–Pd": 2.99}, "neighbours": {"Ca1": "3 Pd (2 at 2.99 and 1 at 3.02 Å), 4 Ge at 3.30 Å and 6 Ca (2 at 3.65 and 4 at 3.81 Å)", "Ca2": "3 Ge (2 at 2.98 and 1 at 3.04 Å), 4 Pd at 3.30 Å and 6 Ca (2 at 3.65 and 4 at 3.81 Å)", "Pd": "2 Ge at 2.48 Å (129° apart) and 7 Ca (2 at 2.99, 1 at 3.02 and 4 at 3.30 Å)", "Ge": "2 Pd at 2.48 Å (129° apart) and 7 Ca (2 at 2.98, 1 at 3.04 and 4 at 3.30 Å)"}, "lowest_mixture_of_other_formulas": [{"formula": "Ca3Pd2Ge2", "space_group": "Pbcm", "share_of_atoms": 0.467, "formation_energy_eV_per_atom": -0.836, "structure_is_from": "Alexandria"}, {"formula": "Ca10Pd7Ge3", "space_group": "P6_3/mcm", "share_of_atoms": 0.333, "formation_energy_eV_per_atom": -0.747, "structure_is_by_analogy": true}, {"formula": "Ca2Ge", "space_group": "Pnma", "share_of_atoms": 0.2, "formation_energy_eV_per_atom": -0.723, "structure_is_from": "the Materials Project"}], "energy_above_that_mixture_meV_per_atom": 79}, "notes_on_the_results": {"notes": ["No moments survive from a start with parallel spins."]}, "run_times": {"relaxation_and_ground_state": ["The learned potential PET-MAD, first guess at the structure, which DFT may not use (4 atoms): 10 s on 4 vCPUs (AMD EPYC).", "r²SCAN single point, 3 runs (4 atoms): from 7 s (320 k-points, light settings) to 12 s (320 k-points, spin-polarised, light settings) on 4 vCPUs (AMD EPYC), summing to 28 s.", "r²SCAN relaxation (4 atoms, 420 k-points, 8 steps): 29 s on 4 vCPUs (AMD EPYC).", "r²SCAN relaxation (4 atoms, 2,160 k-points, 8 steps): 29 s on 16 vCPUs (AMD EPYC).", "r²SCAN single point with band energies (4 atoms, 432 k-points, bands at 347 k-points): 15 s on 4 vCPUs (AMD EPYC).", "Together these used 13 vCPU-minutes."]}}